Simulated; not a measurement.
{"material": "amorphous Al₀.₇Ta₀.₃O₁.₈ on GaN", "family": "amorphous insulators on GaN and silicon carbide", "design": {"channel": "GaN", "host": "Al", "guest": "Ta", "share": 0.3, "nitrogen": 0}, "what": "one cell of amorphous Al₀.₇Ta₀.₃O₁.₈", "formula": "Al28Ta12O72", "method": "Quenched from the melt with the learned potential PET-MAD, which also gave the vibrations, and relaxed with its cell in r²SCAN (our DFT code). The gap with vibrations is from one snapshot, so its difference from the gap at rest is noisy. A gap is at Γ. It passes over one filled level for every 20 anions, and up to as many empty ones that are spread over fewer than ten atoms. The number of empty levels that are passed over is 3 in r²SCAN, 1 in HSE06, and in dielectric-dependent PBE0 1 at rest and 4 in the snapshot. So those four gaps may not all end on the same level. With 1 empty level passed over in each, and the same filled ones, the gaps would be 4.34, 5.53, 7.19 and 6.74 eV. Our DFT code is version 0.2.0, and VASP is version 6.6.1, in our patched build r10. PET-MAD gives forces in two ways, as the gradient of its energy and by a quicker direct prediction, which needn't agree with it. This cell was quenched with the gradient, and the glasses in the method's own check against measurements with the direct forces. The optical permittivity is from r²SCAN in VASP.", "check_against_measurements": {"summary": "Barriers for holes were compared with 18 photoemission values from three groups, mostly of simple oxides on GaN. A change of insulator within one group's values was 0.63 eV off, against 1.03 eV for predicting no change, but among the metal oxides alone it was hardly better than predicting no change. Barriers for electrons failed the same check (1.6 eV off, no better than no change), and oxynitrides, the interface's own dipole and the other properties are unchecked.", "properties": {"barrier for holes": {"bar": "missed, with an error in a change of 0.63 eV, where 0.5 was allowed and predicting no change gives 1.03", "least_change_taken_as_resolved": "0.65 eV"}}, "failed": {"barrier for electrons": "an error in a change of 1.63 eV, against a bar of 0.50 and 1.60 for predicting no change"}}, "known_limit": "Against 12 measured cases on GaN and SiC, ten of this method's conduction edges were within about 0.8 eV, as often high as low. MgO's was about 3 eV too low, and that of an oxide of Al and Ti 1.5 eV too high. So a change in the barrier for electrons between insulators was no better than predicting none.", "caveats": ["By our own rule, a cell is partly crystallised if its cations' strongest Bragg peak is over half a perfect crystal's. Glassy ones have 0.15 to 0.4 of it, and some lie between.", "The hybrid's gaps of these glasses can miss those of real films by about 2 eV either way. Silica's is 9.9 eV against a measured 8.9 (Afanas'ev and Stesmans, 2000), and MgO's barriers on GaN are 2.3 eV for holes and 0.1 for electrons, against a measured 1.2 and 2.8 (Supardan and colleagues, 2019)."], "quench_ps": 14.1, "partly_crystallised": false, "density_g_cm3": 4.575, "optical_permittivity_zz": 2.949, "gap_ev": {"r2scan": 4.485, "hse06": 5.525, "dielectric_dependent_pbe0": 7.186, "dielectric_dependent_pbe0_with_vibrations": null}, "cations": {"Al": {"anions_around": 4.429, "median_bond_angstrom": 1.789}, "Ta": {"anions_around": 5.417, "median_bond_angstrom": 1.944}}, "largest_force_left_ev_angstrom": 0.063, "structure_from_learned_potential": {"lattice_angstrom": [[11.421, 0.0, 0.0], [0.0, 11.421, 0.0], [0.0, 0.0, 11.421]], "sites_fractional": [["O", 0.1465, 0.6967, 0.2029], ["O", 0.7477, 0.1195, 0.8466], ["O", 0.5953, 0.6917, 0.9878], ["O", 0.2685, 0.4282, 0.4975], ["Al", 0.2453, 0.1737, 0.8382], ["Al", 0.2613, 0.9713, 0.3818], ["Al", 0.1898, 0.5133, 0.3852], ["Al", 0.9406, 0.706, 0.0225], ["O", 0.5137, 0.477, 0.3085], ["O", 0.7386, 0.791, 0.8083], ["O", 0.9577, 0.3561, 0.1406], ["Al", 0.1737, 0.8222, 0.6278], ["O", 0.3471, 0.2609, 0.9189], ["O", 0.0591, 0.0103, 0.1793], ["O", 0.1717, 0.3057, 0.8014], ["Ta", 0.169, 0.1045, 0.0963], ["Al", 0.5854, 0.3769, 0.2143], ["O", 0.8468, 0.954, 0.7326], ["O", 0.194, 0.2576, 0.1364], ["Al", 0.3981, 0.9739, 0.7724], ["O", 0.8451, 0.7121, 0.3601], ["Al", 0.7991, 0.5662, 0.3944], ["O", 0.516, 0.1056, 0.0102], ["Al", 0.3712, 0.4456, 0.6166], ["O", 0.0891, 0.3855, 0.3688], ["O", 0.0589, 0.4893, 0.6929], ["Al", 0.9572, 0.3531, 0.2944], ["O", 0.1652, 0.8478, 0.0187], ["O", 0.377, 0.9188, 0.9221], ["O", 0.8424, 0.9943, 0.2799], ["O", 0.4381, 0.4639, 0.9128], ["O", 0.0247, 0.7256, 0.6177], ["O", 0.1139, 0.2517, 0.5611], ["Al", 0.7416, 0.239, 0.9377], ["O", 0.6971, 0.8162, 0.2096], ["O", 0.2223, 0.8754, 0.2682], ["O", 0.2875, 0.4868, 0.7391], ["O", 0.9134, 0.199, 0.3165], ["O", 0.8529, 0.6179, 0.7578], ["Al", 0.909, 0.5149, 0.6583], ["Ta", 0.6976, 0.9649, 0.8325], ["Ta", 0.7601, 0.1482, 0.2354], ["O", 0.3127, 0.0445, 0.1296], ["Ta", 0.4733, 0.6004, 0.4041], ["O", 0.6212, 0.5452, 0.8205], ["O", 0.6919, 0.4373, 0.1197], ["O", 0.7696, 0.1803, 0.0807], ["O", 0.4152, 0.98, 0.3694], ["Ta", 0.6622, 0.7696, 0.5132], ["O", 0.4564, 0.3204, 0.1393], ["Ta", 0.0396, 0.303, 0.6934], ["Al", 0.2936, 0.4022, 0.8712], ["Ta", 0.1828, 0.566, 0.0991], ["O", 0.8056, 0.7801, 0.5845], ["O", 0.8479, 0.4638, 0.2967], ["O", 0.3113, 0.2591, 0.3465], ["O", 0.5171, 0.7528, 0.3648], ["Al", 0.9667, 0.7051, 0.4699], ["Al", 0.2009, 0.7472, 0.3564], ["O", 0.9579, 0.7819, 0.8915], ["Ta", 0.2706, 0.7775, 0.9149], ["Al", 0.4316, 0.9908, 0.0494], ["O", 0.2434, 0.4726, 0.2254], ["Al", 0.1983, 0.2908, 0.4402], ["O", 0.3132, 0.6319, 0.3677], ["O", 0.8928, 0.5651, 0.5152], ["O", 0.3127, 0.8559, 0.7141], ["Ta", 0.9901, 0.0338, 0.3734], ["O", 0.4436, 0.5771, 0.5663], ["O", 0.6817, 0.9237, 0.9875], ["O", 0.9967, 0.866, 0.3798], ["Al", 0.1729, 0.5867, 0.7142], ["Al", 0.3124, 0.3235, 0.2118], ["O", 0.5358, 0.7745, 0.6123], ["O", 0.0613, 0.9122, 0.6989], ["Al", 0.1038, 0.8501, 0.164], ["O", 0.8867, 0.3635, 0.666], ["O", 0.1624, 0.6907, 0.8291], ["O", 0.9473, 0.8034, 0.1422], ["Al", 0.3957, 0.7184, 0.6668], ["Al", 0.4977, 0.6057, 0.9088], ["Ta", 0.5487, 0.9191, 0.3017], ["Al", 0.9686, 0.0324, 0.6757], ["Al", 0.6245, 0.8124, 0.0748], ["Al", 0.8455, 0.8339, 0.2587], ["O", 0.9924, 0.1595, 0.7514], ["O", 0.4813, 0.3665, 0.6827], ["O", 0.3193, 0.0946, 0.7381], ["O", 0.6604, 0.9114, 0.4317], ["Al", 0.4784, 0.249, 0.9968], ["O", 0.4946, 0.8788, 0.1389], ["O", 0.8325, 0.3672, 0.9386], ["Al", 0.7311, 0.6451, 0.8652], ["O", 0.2054, 0.4607, 0.9798], ["O", 0.2201, 0.8569, 0.4819], ["O", 0.5524, 0.9736, 0.7614], ["O", 0.6218, 0.0543, 0.2479], ["Al", 0.5488, 0.4067, 0.8107], ["O", 0.0142, 0.573, 0.0626], ["O", 0.1548, 0.0978, 0.9368], ["O", 0.8134, 0.6186, 0.9993], ["O", 0.9438, 0.0553, 0.5248], ["Ta", 0.9105, 0.7912, 0.7372], ["O", 0.6574, 0.6057, 0.4526], ["O", 0.1512, 0.0811, 0.3888], ["Ta", 0.8481, 0.4562, 0.0718], ["O", 0.2492, 0.6788, 0.6177], ["O", 0.4106, 0.6928, 0.82], ["O", 0.6721, 0.2736, 0.2895], ["O", 0.6016, 0.3017, 0.9123], ["O", 0.3097, 0.6626, 0.0288], ["O", 0.0987, 0.6393, 0.4125]]}, "structure_after_r2scan": {"lattice_angstrom": [[10.985, 0.051, 0.131], [0.051, 11.687, 0.008], [0.131, 0.008, 11.533]], "sites_fractional": [["O", 0.1545, 0.6927, 0.2037], ["O", 0.7477, 0.1173, 0.8478], ["O", 0.5926, 0.6907, 0.9881], ["O", 0.2722, 0.4374, 0.4988], ["Al", 0.2364, 0.1765, 0.8429], ["Al", 0.2609, 0.9616, 0.3824], ["Al", 0.1881, 0.5192, 0.3851], ["Al", 0.9437, 0.7129, 0.022], ["O", 0.5229, 0.482, 0.3042], ["O", 0.731, 0.7943, 0.8043], ["O", 0.9574, 0.3816, 0.1513], ["Al", 0.1741, 0.8175, 0.6267], ["O", 0.344, 0.2615, 0.9167], ["O", 0.0599, 0.0027, 0.1797], ["O", 0.1636, 0.3072, 0.8035], ["Ta", 0.1652, 0.1072, 0.1025], ["Al", 0.5919, 0.3803, 0.2093], ["O", 0.8402, 0.9538, 0.7281], ["O", 0.1886, 0.256, 0.1481], ["Al", 0.3903, 0.9748, 0.7728], ["O", 0.8326, 0.7053, 0.3665], ["Al", 0.7989, 0.5572, 0.4084], ["O", 0.5153, 0.1079, 0.0039], ["Al", 0.3747, 0.4509, 0.6205], ["O", 0.0882, 0.3925, 0.3717], ["O", 0.0551, 0.4863, 0.696], ["Al", 0.9518, 0.3516, 0.3014], ["O", 0.1688, 0.8325, 0.0187], ["O", 0.379, 0.9184, 0.9204], ["O", 0.8393, 0.9954, 0.2727], ["O", 0.434, 0.4608, 0.9133], ["O", 0.0335, 0.7176, 0.6292], ["O", 0.1131, 0.2591, 0.5612], ["Al", 0.752, 0.2383, 0.9321], ["O", 0.7002, 0.8166, 0.2047], ["O", 0.2251, 0.8692, 0.2692], ["O", 0.2832, 0.4899, 0.7412], ["O", 0.9178, 0.1951, 0.3068], ["O", 0.8521, 0.6253, 0.7622], ["Al", 0.9013, 0.5158, 0.6672], ["Ta", 0.6918, 0.9687, 0.8313], ["Ta", 0.7598, 0.1453, 0.2245], ["O", 0.3128, 0.0428, 0.1268], ["Ta", 0.4804, 0.5984, 0.4054], ["O", 0.622, 0.5454, 0.8279], ["O", 0.7048, 0.4415, 0.1152], ["O", 0.7819, 0.1812, 0.0726], ["O", 0.4186, 0.9729, 0.3732], ["Ta", 0.6725, 0.7685, 0.5029], ["O", 0.4589, 0.3239, 0.1353], ["Ta", 0.0314, 0.3043, 0.6945], ["Al", 0.2873, 0.4015, 0.8699], ["Ta", 0.1944, 0.5686, 0.0967], ["O", 0.8225, 0.783, 0.5758], ["O", 0.828, 0.4362, 0.3373], ["O", 0.3147, 0.2666, 0.3486], ["O", 0.5275, 0.7473, 0.3635], ["Al", 0.9569, 0.7072, 0.4846], ["Al", 0.1997, 0.7445, 0.3557], ["O", 0.9538, 0.7936, 0.8947], ["Ta", 0.2755, 0.7753, 0.9039], ["Al", 0.437, 0.9897, 0.0449], ["O", 0.2483, 0.4753, 0.2242], ["Al", 0.2025, 0.3063, 0.4452], ["O", 0.3144, 0.6318, 0.3698], ["O", 0.8914, 0.5685, 0.5275], ["O", 0.3079, 0.8525, 0.7222], ["Ta", 0.9838, 0.0341, 0.3708], ["O", 0.4482, 0.578, 0.5687], ["O", 0.6706, 0.9201, 0.9835], ["O", 0.9809, 0.8659, 0.3767], ["Al", 0.1656, 0.5909, 0.7104], ["Al", 0.311, 0.3261, 0.2133], ["O", 0.5424, 0.7778, 0.6052], ["O", 0.0562, 0.9109, 0.6896], ["Al", 0.1093, 0.8466, 0.1638], ["O", 0.8729, 0.3679, 0.6738], ["O", 0.1605, 0.6866, 0.8315], ["O", 0.9498, 0.7999, 0.1462], ["Al", 0.4061, 0.7129, 0.6644], ["Al", 0.4843, 0.603, 0.9208], ["Ta", 0.5541, 0.9157, 0.2952], ["Al", 0.9639, 0.0331, 0.6695], ["Al", 0.6238, 0.8084, 0.0736], ["Al", 0.8493, 0.8325, 0.2676], ["O", 0.988, 0.1581, 0.7436], ["O", 0.4863, 0.3713, 0.6861], ["O", 0.3044, 0.091, 0.7427], ["O", 0.6716, 0.9069, 0.4207], ["Al", 0.4788, 0.2498, 0.9947], ["O", 0.49, 0.8765, 0.1379], ["O", 0.8522, 0.3601, 0.929], ["Al", 0.7227, 0.653, 0.8686], ["O", 0.2021, 0.4555, 0.9866], ["O", 0.2175, 0.8504, 0.4811], ["O", 0.5485, 0.9788, 0.7524], ["O", 0.6166, 0.0513, 0.2363], ["Al", 0.5533, 0.4105, 0.8134], ["O", 0.0215, 0.5824, 0.0551], ["O", 0.1445, 0.1047, 0.9457], ["O", 0.816, 0.6237, 0.9949], ["O", 0.9355, 0.0572, 0.522], ["Ta", 0.9096, 0.794, 0.7412], ["O", 0.6557, 0.6019, 0.4677], ["O", 0.1503, 0.0699, 0.3849], ["Ta", 0.8599, 0.4617, 0.0512], ["O", 0.2557, 0.6798, 0.6199], ["O", 0.4194, 0.6914, 0.8153], ["O", 0.6672, 0.267, 0.2772], ["O", 0.6079, 0.3048, 0.9122], ["O", 0.3296, 0.6549, 0.0151], ["O", 0.0915, 0.6432, 0.4141]]}, "notes_on_the_results": {"why_null": "Values of dielectric_dependent_pbe0_with_vibrations that aren't known to be sound are left out."}, "run_times": ["r²SCAN and HSE06 on the channel's crystal in our DFT code (4 atoms): 11 s on 16 vCPUs (Intel Xeon).", "melt and quench of the insulator on the channel with PET-MAD, 10 runs (289 atoms): 720 to 1,688 s each on 16 vCPUs (AMD EPYC, Intel Xeon).", "r²SCAN relaxation of the stack in our DFT code, 10 runs (379 atoms): 298 to 665 s each on 16 vCPUs (AMD EPYC, Intel Xeon).", "melt, quench and vibrations of the glass with PET-MAD, on its energy's gradient, 6 runs (112 atoms): 3,404 to 3,529 s each on 4 vCPUs (AMD EPYC).", "r²SCAN relaxation of the glass in our DFT code, 6 runs (112 atoms): 133 to 341 s each on 16 vCPUs (AMD EPYC, Intel Xeon).", "levels of the glass in our DFT code, once with HSE06 and twice with dielectric-dependent PBE0, 6 runs (112 atoms): 190 to 817 s each on 16 vCPUs (AMD EPYC, Intel Xeon)."]}